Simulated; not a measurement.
{"formula": "NiPt9Cu2", "space_group": "P4/mmm", "property": "relaxed structure and formation energy", "method": {"name": "r²SCAN", "program": "our DFT code", "known_error": "On magnetic metals in our tests, it missed measured formation enthalpies by 0.08 eV per atom and volumes by 2% on average. Its competing phases and elements may have used any of our builds. Put on one zero, their energies agreed within 0.13 meV per atom in nine of ten, but about one magnetic run in fifty ended in another state."}, "notes": ["A learned potential took the relaxation's first steps, and DFT finished it. No distortion of lower symmetry was looked for, except any that an order of spins or orbitals brings, so the crystal may be unstable against one.", "The values with spin–orbit coupling rest on a further run, with no atom moved and the spins started along c. All the others leave it out. In our tests on six compounds, our DFT code and VASP differed by 0.01 eV per atom on average in the coupling's effect on the formation energy.", "The hull is built from a list of measured and predicted phases of these elements, in the same method. Most of those were relaxed by a learned potential and then loosely by DFT, which in a few left the potential's cell as it was.", "In our tests the cohesive energies of 22 transition metals missed by 0.4 eV per atom on average, and a compound carries its elements' errors in proportion.", "The states at the Fermi level are averaged over about 0.1 eV.", "A label such as Pt1 counts that element's sites, in the structure's order.", "The formation energy is relative to ferromagnetic fcc Ni, fcc Pt and fcc Cu.", "Our list of phases has no other structure of this formula, so none was compared.", "r²SCAN can give a metal moments that are too large, or that the real one lacks, and can choose the wrong order."], "values": {"formation_energy_eV_per_atom": -0.12, "energy_above_hull_meV_per_atom": 8, "cohesive_energy_eV_per_atom": 5.42, "band_gap_eV": 0.0, "states_at_fermi_level_per_eV_per_atom": 0.8, "unenhanced_sommerfeld_coefficient_mJ_per_K2_per_mol_of_atoms": 1.89, "density_g_per_cm3": 18.68, "volume_Å3_per_atom": 14.38, "magnetic_order": "antiferromagnetic", "kind_of_order_is_decided_in_this_method": true, "net_moment_μB_per_formula_unit": 0.0, "formation_energy_with_spin_orbit_eV_per_atom": -0.107, "band_gap_with_spin_orbit_eV": 0.0, "states_at_fermi_level_with_spin_orbit_per_eV_per_atom": 0.85, "dimensions_of_bonding": 3, "is_polar": false, "nearest_neighbours_Å": {"Ni–Pt": 2.72, "Pt–Pt": 2.72, "Pt–Cu": 2.73}, "neighbours": {"Ni": "12 Pt (8 at 2.72 and 4 at 2.73 Å) [cuboctahedron]", "Pt1": "8 Pt at 2.72 Å and 4 Ni at 2.73 Å [cuboctahedron]", "Pt2": "8 Pt at 2.73 Å and 4 Cu at 2.73 Å [cuboctahedron]", "Pt3": "4 Cu at 2.73 Å and 8 Pt (4 at 2.73 and 4 at 2.74 Å) [cuboctahedron]", "Pt4": "2 Ni at 2.72 Å, 8 Pt (2 at 2.72, 4 at 2.73 and 2 at 2.74 Å) and 2 Cu at 2.74 Å [cuboctahedron]", "Cu": "12 Pt (8 at 2.73 and 4 at 2.74 Å) [cuboctahedron]"}, "shortest_distances_of_other_pairs_Å": {"Ni–Cu": 3.85, "Ni–Ni": 3.86, "Cu–Cu": 3.86}, "lowest_mixture_of_other_formulas": [{"formula": "Pt3Cu", "space_group": "Cmmm", "share_of_atoms": 0.667, "formation_energy_eV_per_atom": -0.141, "structure_is_from": "Alexandria"}, {"formula": "Ni2Pt7", "space_group": "P-31m", "share_of_atoms": 0.25, "formation_energy_eV_per_atom": -0.093, "structure_is_from": "Alexandria"}, {"formula": "NiPt2", "space_group": "I4/mmm", "share_of_atoms": 0.083, "formation_energy_eV_per_atom": -0.125, "structure_is_from": "Alexandria"}], "energy_above_that_mixture_meV_per_atom": 8}, "structure": {"cell": {"a": 3.861, "c": 11.576}, "sites": [["Ni", "1a", 0, 0, 0], ["Pt", "1c", 0.5, 0.5, 0], ["Pt", "2e", 0, 0.5, 0.5], ["Pt", "2h", 0.5, 0.5, 0.333], ["Pt", "4i", 0, 0.5, 0.1651], ["Cu", "2g", 0, 0, 0.3329]], "relaxed_in": "r²SCAN", "before_relaxation": {"source": "a calculated one from the Alexandria database", "space_group": "P4/mmm", "cell": {"a": 3.89, "c": 11.713}, "sites": [["Ni", "1a", 0, 0, 0], ["Pt", "1c", 0.5, 0.5, 0], ["Pt", "2e", 0, 0.5, 0.5], ["Pt", "2h", 0.5, 0.5, 0.333], ["Pt", "4i", 0, 0.5, 0.1654], ["Cu", "2g", 0, 0, 0.3329]]}}, "notes_on_the_results": {"notes": ["The relaxed crystal is itself among the listed phases, one from Alexandria."]}, "run_times": {"relaxation_and_ground_state": ["The learned potential PET-OMat, first guess at the structure, which DFT may not use (12 atoms): 15 s on 4 vCPUs (Intel Xeon).", "Our DFT code, r²SCAN single point, 2 runs (12 atoms, spin-polarised): 45 s (50 k-points) and 75 s (243 k-points, light settings) on 4 vCPUs (AMD EPYC).", "Our DFT code, r²SCAN single point, 2 runs (spin-polarised): 43 s (12 atoms, 486 k-points) and 4.1 min (24 atoms, 243 k-points) on 16 vCPUs (AMD EPYC).", "Our DFT code, r²SCAN relaxation (12 atoms, 256 k-points, spin-polarised, 4 steps): 19 s on 16 vCPUs (AMD EPYC).", "Our DFT code, r²SCAN single point, 4 runs (12 atoms, light settings): from 17 s (243 k-points) to 26 s (256 k-points, spin-polarised) on 4 vCPUs (AMD EPYC), summing to 88 s.", "Our DFT code, r²SCAN single point, 6 runs (24 atoms, spin-polarised): from 13 s (100 k-points, light settings) to 44 s (128 k-points, light settings) on 16 vCPUs (AMD EPYC), summing to 2.8 min.", "Our DFT code, r²SCAN relaxation (24 atoms, 243 k-points, spin-polarised, 4 steps): 6.5 min on 32 vCPUs (AMD EPYC).", "Our DFT code, r²SCAN single point with band energies (24 atoms, 243 k-points, bands at 65 k-points, spin-polarised): 57 s on 16 vCPUs (AMD EPYC).", "Our DFT code, r²SCAN single point with density of states (24 atoms, 64 k-points, 512-point k-mesh for the density of states, spin-polarised): 24 s on 16 vCPUs (AMD EPYC).", "Our DFT code, r²SCAN+SOC single point with density of states (24 atoms, 64 k-points, 512-point k-mesh for the density of states): 93 s on 16 vCPUs (AMD EPYC).", "Together these used 6.6 vCPU-hours."]}}